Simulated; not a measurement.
{"formula": "TaRu3", "space_group": "P-6m2", "property": "phonon spectrum", "method": {"name": "harmonic phonons by finite displacements in r²SCAN", "program": "The DFT code for the forces and phonopy 4.13 for the interpolation, with our own scripts for the force constants and sums", "known_error": "In our tests on crystals that r²SCAN makes metals without moments, the entropy at 298 K was typically 2% from the measured one and at worst 13% too low (13 crystals), the highest optical frequency at Γ, without any longitudinal shift, typically 4% and at worst 14% (14), and the zone's boundary wasn't tested."}, "notes": ["The force constants are from frozen waves at 8 distinct wavevectors, on a superlattice that is at least 11 Å across. The softest waves were calculated again with more k-points.", "The electrons are smeared by 0.15 eV, which weakens any anomaly that comes from the Fermi surface.", "The sums over the modes are given whether or not the crystal survives to each temperature, and leave out anharmonicity, thermal expansion and the electrons' part.", "The k-points can move a metal's low modes far: in our tests a denser mesh raised one by half in one metal, and made a large imaginary one real in another.", "An instability that the Fermi surface causes between the calculated wavevectors could be missed, as could a weak one to a uniform strain.", "The Debye temperature is that of a Debye spectrum with the same mean frequency, and can lie far from the usual one, which rests on the sound waves.", "The values leave out spin–orbit coupling."], "caution": "Some of these results are doubtful; see the notes after them.", "structure": {"cell": {"a": 2.754, "c": 8.909}, "sites": [["Ta", "1a", 0, 0, 0], ["Ru", "1b", 0, 0, 0.5], ["Ru", "2h", "1/3", "2/3", 0.2661]], "relaxed_in": "r²SCAN", "starting_structure": "an ordered model of a disordered alloy, made by putting other elements into a structure from the Materials Project or the Crystallography Open Database and relaxing it with the learned potential PET-OMat"}, "values": {"has_imaginary_modes": false, "highest_frequency_cm-1": 250, "optical_frequencies_at_gamma_cm-1": [38, 38, 88, 88, 176, 191, 191, 194, 245], "frequencies_at_zone_boundary_cm-1": {"A": [19, 19, 31, 31, 92, 92, 109, 112, 187, 187, 210, 250], "L": [101, 109, 125, 130, 151, 159, 180, 180, 205, 219, 227, 249], "M": [104, 105, 127, 131, 151, 156, 163, 194, 205, 216, 226, 248]}, "dispersion_cm-1": {"(ζ, 0, 0)": {"ζ = 0": [0, 0, 0, 38, 38, 88, 88, 176, 191, 191, 194, 245], "ζ = 1/8*": [22, 32, 66, 70, 110, 112, 129, 171, 182, 197, 222, 242], "ζ = 1/4": [50, 86, 112, 126, 140, 142, 155, 180, 200, 205, 237, 243], "ζ = 3/8*": [88, 108, 128, 133, 151, 152, 177, 195, 196, 206, 232, 248], "ζ = 1/2": [104, 105, 127, 131, 151, 156, 163, 194, 205, 216, 226, 248]}, "(ζ, ζ, 0)": {"ζ = 0": [0, 0, 0, 38, 38, 88, 88, 176, 191, 191, 194, 245], "ζ = 1/6*": [51, 100, 129, 134, 143, 165, 167, 180, 195, 216, 235, 243], "ζ = 1/4": [100, 116, 146, 154, 161, 178, 181, 193, 207, 224, 229, 243], "ζ = 1/3*": [93, 147, 158, 171, 172, 176, 186, 195, 205, 219, 238, 240], "ζ = 1/2": [104, 105, 127, 131, 151, 156, 163, 194, 205, 216, 226, 248]}, "(0, 0, ζ)": {"ζ = 0": [0, 0, 0, 38, 38, 88, 88, 176, 191, 191, 194, 245], "ζ = 1/8*": [6, 6, 30, 37, 37, 89, 89, 169, 191, 191, 199, 246], "ζ = 1/4*": [12, 12, 35, 35, 58, 90, 90, 153, 189, 189, 205, 247], "ζ = 3/8*": [17, 17, 33, 33, 86, 91, 91, 133, 187, 187, 209, 249], "ζ = 1/2": [19, 19, 31, 31, 92, 92, 109, 112, 187, 187, 210, 250]}}, "density_of_states": {"bin_width_cm-1": 20, "percent_of_modes": [0, 2, 2, 2, 7, 7, 10, 14, 12, 14, 10, 11, 8]}, "mean_frequency_cm-1": 164, "mean_frequency_by_element_cm-1": {"Ta": 124, "Ru": 178}, "debye_temperature_of_the_mean_frequency_K": 315, "widest_gap_cm-1": 0, "zero_point_energy_meV_per_atom": 30.6, "vibrational_free_energy_meV_per_atom": {"50 K": 30, "100 K": 27, "200 K": 8, "298 K": -21, "600 K": -155, "1000 K": -392}, "vibrational_entropy_J_per_K_mol_atoms": {"50 K": 3.0, "100 K": 10.7, "200 K": 24.2, "298 K": 33.3, "600 K": 50.2, "1000 K": 62.9}, "isochoric_heat_capacity_J_per_K_mol_atoms": {"50 K": 6.5, "100 K": 15.9, "200 K": 22.0, "298 K": 23.6, "600 K": 24.6, "1000 K": 24.8}, "isochoric_specific_heat_at_298_K_J_per_g_K": 0.195, "mean_on_site_force_constant_N_per_m": {"Ta": 197, "Ru": 201}, "rms_displacement_along_one_axis_at_298_K_Å": null, "rms_displacement_along_one_axis_at_0_K_Å": null, "rms_displacement_by_axis_at_298_K_Å": null}, "ground_state": {"method": "r²SCAN", "program": "dft", "energy_above_hull_meV_per_atom": 311, "magnetic_order": "none"}, "notes_on_the_results": {"notes": ["No mode is imaginary at the wavevectors that were calculated. Between them the interpolation dips to 8i cm⁻¹ in a few modes, which is probably its own error.", "The zone's boundary is listed only where a wave doubles the cell. The softest mode there has 100% of its kinetic energy on Ru, and moves the atoms mostly perpendicular to c. Ru moves furthest.", "The spectrum has no gap wider than 6 cm⁻¹.", "The displacements are unsettled and may be far off, and the sums at 50 to 200 K are less sure than the rest, since they rest on the longest waves, which the interpolation makes too soft.", "The dispersion's lines are in the reciprocal axes of the conventional cell, and run from Γ up to the wave that doubles the primitive cell. A point with * is interpolated, which is least sure for the lowest branches, and can make a real mode imaginary. Here the interpolation may well make the lowest modes too soft.", "The remaining notes are on the crystal's structure and ground state.", "Another structure of this formula, one from the Materials Project in space group Pm-3m, lies 246 meV per atom below the crystal."]}, "run_times": {"this_property": ["r²SCAN single point, 2 runs (4 atoms): 19 s (3,456 k-points) and 31 s (7,680 k-points) on 4 vCPUs (AMD EPYC).", "r²SCAN single point, 33 runs: from 21 s (4 atoms, 3,456 k-points) to 4.8 min (16 atoms, 864 k-points) on 16 vCPUs, summing to 48 min.", "phonopy, phonon spectrum and thermal properties from given force constants (4 atoms): 1 s on 4 vCPUs (AMD EPYC).", "phonopy, phonon density of states from given force constants (4 atoms): 2 s on 4 vCPUs (AMD EPYC).", "phonopy, phonon dispersion from given force constants (4 atoms): 2 s on 4 vCPUs (AMD EPYC).", "Together these used 13 vCPU-hours."]}}